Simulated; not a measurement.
{"formula": "Ba2SrPt", "space_group": "Pnna", "property": "Bader charges", "method": {"name": "r²SCAN, with Bader's analysis of the density", "program": "our DFT code", "known_error": "In our tests on over 100 crystals, our DFT code's and VASP's mean charges of an element differed by 0.01 e in the median, and by about 0.3 e at most, in perchlorates, where our DFT code's match a calculation with all the electrons."}, "notes": ["A Bader charge is not an oxidation state: in a salt it's usually smaller, and in an alloy it also counts how the atoms share the space.", "Our own script averages the atoms' charges, and gives any maximum of the density on a bond between two like atoms of a non-metal or metalloid to those atoms.", "Electrons between the atoms, as in an electride, count as an atom's unless the density has a maximum there.", "The values leave out spin–orbit coupling."], "values": {"mean_charges_e": {"Ba": 0.81, "Sr": 0.57, "Pt": -2.2}, "mean_basin_volumes_Å3": {"Ba": 46.2, "Sr": 49.6, "Pt": 52.2}}, "structure": {"cell": {"a": 7.919, "b": 7.402, "c": 13.252}, "sites": [["Ba", "8e", 0.0765, 0.229, 0.0789], ["Sr", "4d", 0.6053, 0.25, 0.25], ["Pt", "4c", 0.25, 0, 0.9096]], "relaxed_in": "r²SCAN", "starting_structure": "a calculated one from the Alexandria database"}, "ground_state": {"method": "r²SCAN", "program": "our DFT code", "energy_above_hull_meV_per_atom": 0, "magnetic_order": "none"}, "run_times": {"this_property": ["Our DFT code, r²SCAN single point with Bader charges (16 atoms, 120 k-points): 26 s on 16 vCPUs (AMD EPYC)."]}}